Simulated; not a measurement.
{"formula": "InV3O8", "space_group": "P1", "property": "surface energy and band edges", "of": {"face": "(0 1 1)", "terminations": ["In, with O at 0.32 Å and O at 1.05 Å beneath it as cut", "O, with V at 1.52 Å beneath it as cut"]}, "method": {"name": "r²SCAN+U (U = 1 eV on V) on a slab", "program": "dft"}, "notes": ["The cut isn't flat, but goes round some atoms.", "The cut breaks 6.8 In–O (2.06 to 2.32 Å) and 6.8 V–O (1.97 to 2.15 Å) bonds per nm², for the two new faces together.", "The slab's two sides differ, so its energy and stress are their means, and any pair of numbers is in the order of the terminations.", "With a U, the d or f electrons at a face may have several states, and no other was sought.", "The slab is bare and stoichiometric. A learned potential (PET-OMat) chose its cut.", "The remaining notes are on the crystal's structure and ground state.", "r²SCAN+U can choose the wrong magnetic order, or give one to a crystal that really has none.", "A U can give moments to a compound with one d electron that really has none, as it does the metal SrVO₃, and VO₂, whose ions really pair."], "caution": "Some of these results are doubtful; see the notes after them.", "structure": {"cell": {"a": 3.83, "b": 6.372, "c": 6.669, "alpha": 73.95, "beta": 89.73, "gamma": 72.76}, "sites": [["In", "1a", 0, 0, 0], ["V", "1a", 0.6109, 0.7723, 0.4014], ["V", "1a", 0.6499, 0.596, 0.9682], ["V", "1a", 0.9169, 0.167, 0.4214], ["O", "1a", 0.0674, 0.8628, 0.3628], ["O", "1a", 0.1934, 0.6276, 0.997], ["O", "1a", 0.4476, 0.1055, 0.3828], ["O", "1a", 0.565, 0.8722, 0.0656], ["O", "1a", 0.6637, 0.6689, 0.7095], ["O", "1a", 0.7458, 0.5009, 0.3748], ["O", "1a", 0.8506, 0.304, 0.0768], ["O", "1a", 0.9428, 0.1143, 0.6791]], "relaxed_in": "r²SCAN+U (U = 1 eV on V)", "starting_structure": "a calculated one from the Alexandria database", "slab": {"atoms": 96, "thickness_A": 20.4, "surface_cell": {"a": 7.66, "b": 7.85, "gamma": 103.7}}}, "values": {"mean_surface_energy_J_per_m2": null, "ionisation_energy_eV": null, "electron_affinity_eV": null}, "ground_state": {"method": "r²SCAN+U", "program": "dft", "energy_above_hull_meV_per_atom": 88, "magnetic_order": "ferromagnetic", "kind_of_order_is_decided_in_this_method": false}, "notes_on_the_results": {"notes": ["Those differ slightly, which adds to the error of any difference between the runs, and can by itself fail a check.", "As cut, the slab has an electric field inside, from a polar cut or from charge that passes between its sides, and it wasn't relaxed. Another termination of this face needn't have one. Such a field tilts a slab's levels, and makes its energy depend on its thickness. So its figures are unreliable, and none is given as a value.", "The remaining notes are on the crystal's structure and ground state.", "The crystal's relaxation began in space group Cm with 12 atoms in the primitive cell, and didn't keep that symmetry."], "on_the_method": {"known_error": "None applies, since it gives no value."}}, "run_times": {"this_property": ["The learned potential PET-OMat, first guess at the structure, which DFT may not use (24 atoms): 20 s on 4 vCPUs (AMD EPYC).", "The learned potential PET-OMat, screening and relaxations of candidate slabs, 6 runs: from 1.9 min (at most 96 atoms, 1 face) to 8.5 min (at most 96 atoms, 12 faces) on 16 vCPUs, summing to 26 min.", "r²SCAN+U single point, 21 runs (spin-polarised): from 15 s (24 atoms, 48 k-points) to 21 min (96 atoms, 56 k-points, cell with vacuum) on 16 vCPUs, summing to 77 min.", "r²SCAN+U single point, 2 runs (120 atoms, spin-polarised, cell with vacuum): 13 min (45 k-points) and 62 min (42 k-points) on 32 vCPUs.", "r²SCAN+U single point, 3 runs (spin-polarised, cell with vacuum): from 8.3 min (72 atoms, 9 k-points) to 86 min (120 atoms, 6 k-points) on 16 vCPUs (AMD EPYC), summing to 3.0 h.", "r²SCAN+U single point, 2 runs (spin-polarised, cell with vacuum): 45 min (72 atoms, 64 k-points) and 3.2 h (120 atoms, 42 k-points) on 32 vCPUs.", "r²SCAN+U relaxation in a fixed cell, 7 runs (spin-polarised): from 35 s (24 atoms, 42 k-points, 7 steps) to 8.4 min (72 atoms, 6 k-points, cell with vacuum, 27 steps) on 16 vCPUs (AMD EPYC), summing to 24 min.", "r²SCAN+U single point with band energies (72 atoms, 64 k-points, bands at 20 k-points, spin-polarised, cell with vacuum): 6.8 min on 16 vCPUs (AMD EPYC).", "r²SCAN+U single point with band energies (12 atoms, 64 k-points, bands at 1 k-point, spin-polarised): 23 s on 4 vCPUs (AMD EPYC).", "HSE06 single point with band energies (12 atoms, 64 k-points, bands at 2 k-points, spin-polarised): 53 s on 16 vCPUs (AMD EPYC).", "HSE06 single point (48 atoms, 9 k-points, spin-polarised, cell with vacuum): 68 min on 16 vCPUs (AMD EPYC).", "Together these used 268 vCPU-hours.", "These runs were for 6 cuts of its faces together."]}}